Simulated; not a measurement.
{"formula": "Cs2PbF8", "space_group": "C2/m", "property": "orbital make-up of the electronic states", "method": {"name": "r²SCAN, with Löwdin's projections of the states", "program": "our DFT code", "known_error": "In our tests on 61 crystals, our DFT code and VASP agreed within 0.05 eV on a centre and 1 point on a share nine times in ten, but another choice of orbitals often changes a share by 10 to 60% of itself, and typically moves a centre by 0.1 eV, or by 0.3 for an early metal's d and 0.7 for a metal's p."}, "notes": ["Our DFT code projects the states on free atoms' orbitals, made orthogonal by Löwdin's method, and our own script averages over energy, so counts and shares are approximate.", "A shell's centre is the mean energy of the middle 80% of its filled states, over all its element's atoms, and its marks are the means around their 10% and 90% points. Its count includes its share of the bonds, so a formally empty shell has one too.", "What a shell has below the lowest energy that is counted, as in the 2s bands of N, O and F, is left out, so its count can be short.", "Energies are from the valence-band top, and states are counted down to −12 eV, or −17 for Cs 5p and Pb 6s. A shell may have gaps between its marks, so its centre is a mean and needn't be a level. Weight in a distant band can pull a mark far out, and the centre too.", "The shares of the highest filled and the lowest empty state are means over any states that are degenerate with them. Those within 0.3 eV can differ, since a flatter band nearby can outweigh that state.", "The rest of the states lies in shells that aren't named, such as most elements' outer s, or in no orbital, as between the atoms. Most metals' empty p shells aren't projected on, so their neighbours' counts and shares take in part of that weight.", "The empty d shell of Cs isn't projected on, so the other atoms' shares take in part of that weight.", "These states are calculated without spin–orbit coupling, which would split Cs 5p and Pb 6p.", "The remaining notes are on the crystal's structure and ground state.", "The gap of a halide in r²SCAN is typically 25 to 35% too narrow, by our tests."], "structure": {"cell": {"a": 13.089, "b": 7.685, "c": 7.344, "beta": 122}, "sites": [["Cs", "4i", 0.2132, 0, 0.7803], ["Pb", "2a", 0, 0, 0], ["F", "4i", 0.0472, 0, 0.3185], ["F", "4i", 0.4889, 0, 0.896], ["F", "8j", 0.1309, 0.1848, 0.0608]], "relaxed_in": "r²SCAN", "starting_structure": "a calculated one from the Alexandria database"}, "values": {"filled_shells": {"Cs 5p": {"electrons_per_atom": 6.0, "centre_eV": -4.09, "lower_mark_eV": -4.3, "upper_mark_eV": -3.2}, "Pb 6s": {"electrons_per_atom": 0.8, "centre_eV": -5.44, "lower_mark_eV": -5.5, "upper_mark_eV": -4.6}, "Pb 6p": {"electrons_per_atom": 0.6, "centre_eV": -2.03, "lower_mark_eV": -2.8, "upper_mark_eV": -1.4}, "F 2p": {"electrons_per_atom": 5.4, "centre_eV": -1.25, "lower_mark_eV": -5.4, "upper_mark_eV": -0.1}}, "shares_within_0.3_eV_of_the_valence_band_top_percent": {"F 2p": 96, "the rest": 4}, "shares_within_0.3_eV_of_the_conduction_band_bottom_percent": {"F 2p": 94, "the rest": 6}, "shares_of_the_highest_filled_state_percent": {"F 2p": 96, "the rest": 4}, "shares_of_the_lowest_empty_state_percent": {"F 2p": 94, "the rest": 6}}, "ground_state": {"method": "r²SCAN", "program": "our DFT code", "energy_above_hull_meV_per_atom": 60, "magnetic_order": "none"}, "notes_on_the_results": {"notes": ["The highest energy at which Cs 5p holds most of the states is −3.76 eV, and the next band begins 1.50 eV above that."]}, "run_times": {"this_property": ["Our DFT code, r²SCAN single point with density of states (11 atoms, 4×4×4 k-mesh, 9×9×9 k-mesh for the density of states): 14 s on 16 vCPUs (AMD EPYC)."]}}